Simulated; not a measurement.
{"material": "amorphous SiO₂/largely crystalline HfO₂ with an oxide layer of 75% Dy and 25% Y", "family": "dipole layers between amorphous silica and largely crystalline hafnia", "design": {"dopant": "Y", "codopant": "Dy", "share": 75}, "added_cations_1e14_per_cm2": {"Dy": 5.44, "Y": 1.81}, "method": "Learned potentials made this structure. NEP89 quenched the two films, and PET-MAD relaxed them, and then, with every mass set to 25 u, melted the middle of the stack at 5000 K, held it at 3200 K for 4.5 ps, cooled it to 1400 K in 9 ps and then to 100 K, and relaxed it. r²SCAN in our DFT code at 500 eV (PAW, Γ point, dipole correction) then relaxed it for up to 12 steps, towards 0.12 eV/Å. Atoms tagged 0 stayed where the potentials put them, and those tagged 2 moved as one body. The undoped stacks' and crystalline oxides' values were calculated beforehand in our DFT code, with the same PAW files. A threshold shift is the vacuum step of a blank, which is the same stack with a layer of HfO₂, less this stack's. The learned potential is poor for open 4f shells, so it melted Y in place of Dy, and only the DFT relaxation tells the two apart. There Dy is trivalent, with its 4f electrons held in the core, so their levels are left out of the gap.", "check_against_measurements": "This method missed its check: for six elements, differences between mean shifts were 0.32 V off, where 0.25 was allowed and predicting no change gives 0.44. That supports a large change's direction, and not its size. The other quantities are unchecked. Measured with Dy alone, in other stacks: about −0.25 V from a 1 nm cap, of which an unknown share reached the interface (Van Elshocht et al., Journal of Vacuum Science and Technology B 27, 209, 2009). Measured with Y alone, in other stacks: −0.14 V for 0.1 nm of its oxide, and −0.22 V for 0.7 nm (Zheng et al., IEEE Transactions on Electron Devices, 2022).", "limits": "There is no silicon channel, gate metal or fixed charge, and the layer was put at the interface by hand. The potentials have no explicit long-range electrostatics. PET-MAD's energies favour large dipoles more than r²SCAN's do, so it probably exaggerates differences between layers. The slab's free faces can set its gap. The melt's height is fixed by an assumed volume for each oxide, which the added thickness mostly repeats.", "note": "This is one small glass. Its step scatters from glass to glass by 0.6 to 1.2 V, depending on the layer, so only the mean of many is a prediction. A state's shares are as our DFT code divides it among the atoms, and another division would give other shares.", "caution": "Some of these results are doubtful; see the notes after them.", "zero_of_the_shifts": "The blank only adds HfO₂ to HfO₂, which should shift nothing, yet its vacuum step lies 0.26 ± 0.05 V from that of the stack with no layer, for an unknown cause. So the zero of these shifts is unsure by about that much, and those from the blank were mostly more negative than the measured ones.", "threshold_shift_of_all_cells_V": {"mean": -0.321, "standard_error": 0.068, "cells": 128, "mean_from_the_stack_with_no_layer": -0.056}, "r2SCAN": {"vacuum_step_hafnia_less_silica_eV": -0.906, "slab_gap_eV": 3.682, "highest_filled_state_shares": {"O": 0.96, "Si": 0.0, "Hf": 0.04, "Dy": 0.0, "Y": 0.0}, "lowest_empty_state_shares": {"O": 0.58, "Si": 0.02, "Hf": 0.27, "Dy": 0.11, "Y": 0.02}, "threshold_shift_V": -1.093, "largest_force_left_eV_per_angstrom": 0.089, "dopants": {"Dy": {"effective_coordination_number": 4.99, "oxygen_bond_angstrom": 2.226, "share_of_its_oxygens_on_Si": 0.37, "share_of_its_oxygens_on_Hf": 0.7}, "Y": {"effective_coordination_number": 5.06, "oxygen_bond_angstrom": 2.242, "share_of_its_oxygens_on_Si": 0.5, "share_of_its_oxygens_on_Hf": 0.5}}, "Si_O_Si_bridges": 41, "oxygens_on_one_Si": 14, "O_O_bonds": 0}, "HSE06_on_that_structure": {"vacuum_step_hafnia_less_silica_eV": -1.004, "slab_gap_eV": 4.711}, "structure_from_the_learned_potentials": {"cell_angstrom": [10.5, 10.5, 29.0], "elements": "O O O O Si O O Si O O O Si O O Si O O Si O O O O O O O O O O Si O Si O Si O O Si O Si O O O O Si O Si O O Si O O Si Si Si O O Si O O O O O Si Si O Si Si O Si Si Si O O O O O O O O O O O Hf Hf O Hf Hf O O O O O O O O O O O O O Hf O Hf O Hf O O O Hf O O O O Hf O O O O O Hf O Hf O Hf Hf Hf Hf Hf Hf Hf Hf O O O Hf Hf O O Hf O O O Hf O Hf O Dy O O Y Dy Dy O O Dy O O Y O O Dy O Dy O O", "tags": "10111101010011110011001101001001100010001001010101010111000000010100100111211111222121211122212122222212121112221111221211211111212212222222111211111111111111111111", "positions_angstrom": [[1.126, 2.066, 9.662], [8.316, 8.392, 5.322], [10.096, 3.783, 14.342], [6.955, 9.046, 18.782], [0.147, 5.763, 17.158], [10.444, 5.464, 12.302], [6.318, 6.711, 5.143], [4.773, 3.678, 10.121], [1.421, 1.264, 5.397], [6.835, 1.017, 9.786], [6.534, 1.057, 5.822], [5.37, 5.598, 5.835], [4.395, 0.312, 10.382], [4.33, 4.984, 9.343], [9.766, 6.767, 11.453], [0.177, 3.008, 11.899], [9.181, 1.003, 5.464], [1.27, 0.757, 8.694], [9.354, 1.089, 10.493], [6.132, 2.325, 13.096], [0.269, 9.429, 5.598], [5.67, 9.144, 5.63], [8.691, 7.34, 12.536], [3.395, 7.345, 9.182], [2.613, 5.385, 7.438], [8.21, 3.844, 12.458], [7.86, 4.992, 8.0], [8.038, 2.604, 7.18], [6.568, 3.822, 12.544], [3.978, 0.631, 5.598], [2.709, 4.539, 6.054], [9.211, 6.132, 10.039], [3.612, 7.405, 10.835], [3.137, 3.019, 6.351], [5.168, 0.045, 7.896], [8.206, 8.943, 8.222], [1.181, 9.927, 9.594], [0.126, 0.5, 5.981], [1.202, 4.577, 5.462], [2.591, 0.856, 7.767], [6.13, 3.954, 10.981], [9.595, 8.329, 7.644], [6.825, 8.054, 5.905], [5.148, 7.545, 11.26], [2.78, 1.459, 6.266], [4.96, 2.517, 8.998], [8.992, 4.563, 5.66], [9.737, 4.045, 12.822], [10.44, 6.802, 5.67], [3.699, 3.182, 11.258], [10.389, 5.257, 6.142], [1.299, 9.25, 11.083], [3.793, 6.082, 8.279], [0.328, 7.92, 11.118], [9.431, 3.58, 9.668], [7.998, 0.228, 10.536], [3.939, 5.173, 5.166], [8.042, 10.459, 7.657], [7.034, 8.044, 7.534], [0.086, 0.824, 7.593], [4.993, 6.322, 7.236], [9.786, 8.22, 6.028], [7.77, 4.099, 6.65], [8.133, 9.193, 9.848], [9.235, 4.966, 8.869], [5.289, 0.936, 9.235], [6.305, 4.276, 5.992], [5.329, 0.082, 6.272], [10.243, 2.42, 10.409], [7.97, 1.132, 6.545], [10.423, 5.112, 7.777], [2.894, 6.131, 11.529], [1.29, 2.118, 15.919], [1.749, 3.007, 19.135], [5.715, 7.053, 23.802], [5.145, 9.995, 13.434], [9.633, 3.375, 20.207], [2.871, 1.839, 13.733], [8.755, 9.097, 16.932], [9.923, 4.24, 17.099], [8.477, 1.802, 22.04], [1.757, 8.798, 23.429], [4.344, 0.05, 22.329], [7.153, 3.968, 18.142], [9.591, 3.552, 22.329], [4.883, 9.263, 15.223], [5.756, 5.296, 21.846], [9.783, 1.49, 17.837], [0.702, 8.687, 15.052], [7.684, 2.336, 15.81], [8.157, 7.048, 23.855], [2.905, 0.049, 23.853], [3.228, 5.3, 22.041], [2.97, 4.567, 14.412], [0.464, 7.051, 23.801], [3.95, 3.702, 20.267], [5.715, 3.549, 23.804], [0.507, 8.798, 21.844], [2.905, 3.549, 23.857], [1.757, 5.299, 23.429], [8.156, 0.049, 23.853], [7.009, 8.798, 23.43], [1.512, 6.176, 16.446], [1.758, 1.797, 23.429], [3.957, 8.954, 17.878], [0.505, 5.3, 21.842], [4.292, 10.454, 20.12], [2.681, 8.933, 19.531], [4.477, 1.674, 18.075], [3.228, 1.801, 22.04], [8.479, 8.799, 22.04], [8.477, 5.3, 22.039], [3.019, 2.888, 15.353], [9.552, 0.087, 20.112], [0.283, 5.741, 18.791], [8.158, 6.395, 19.267], [8.156, 3.551, 23.856], [5.755, 1.791, 21.847], [8.837, 4.614, 18.911], [0.505, 1.79, 21.845], [2.162, 8.176, 16.325], [1.852, 0.44, 19.717], [7.008, 1.798, 23.431], [7.68, 7.471, 17.7], [9.779, 2.476, 15.911], [0.283, 1.707, 19.657], [3.38, 1.916, 19.702], [5.388, 10.263, 18.405], [4.342, 3.551, 22.333], [8.565, 10.435, 18.415], [2.905, 7.049, 23.854], [5.756, 8.797, 21.846], [5.829, 0.169, 16.312], [9.594, 0.05, 22.327], [7.008, 5.299, 23.431], [3.228, 8.799, 22.039], [0.465, 3.551, 23.798], [4.343, 7.051, 22.33], [5.715, 0.05, 23.802], [0.464, 0.05, 23.801], [1.389, 8.578, 18.107], [6.261, 2.545, 17.199], [3.127, 7.084, 20.091], [9.594, 7.05, 22.327], [9.557, 0.81, 14.711], [9.154, 8.074, 14.891], [7.631, 10.416, 12.072], [6.383, 6.827, 16.444], [7.349, 0.704, 14.24], [4.35, 1.178, 12.268], [1.21, 0.254, 14.305], [7.173, 8.896, 14.458], [7.01, 1.143, 18.531], [6.722, 8.412, 12.289], [0.989, 10.298, 12.25], [2.806, 8.729, 11.328], [2.265, 4.401, 12.346], [3.898, 7.479, 15.346], [6.072, 5.029, 13.479], [2.141, 5.161, 20.017], [3.016, 9.946, 15.465], [5.013, 5.585, 15.226], [4.81, 3.517, 16.125], [9.363, 6.64, 16.601]]}, "structure_after_r2SCAN": {"cell_angstrom": [10.5, 10.5, 29.0], "elements": "O O O O Si O O Si O O O Si O O Si O O Si O O O O O O O O O O Si O Si O Si O O Si O Si O O O O Si O Si O O Si O O Si Si Si O O Si O O O O O Si Si O Si Si O Si Si Si O O O O O O O O O O O Hf Hf O Hf Hf O O O O O O O O O O O O O Hf O Hf O Hf O O O Hf O O O O Hf O O O O O Hf O Hf O Hf Hf Hf Hf Hf Hf Hf Hf O O O Hf Hf O O Hf O O O Hf O Hf O Dy O O Y Dy Dy O O Dy O O Y O O Dy O Dy O O", "tags": "10111101010011110011001101001001100010001001010101010111000000010100100111211111222121211122212122222212121112221111221211211111212212222222111211111111111111111111", "positions_angstrom": [[1.095, 2.036, 9.686], [8.316, 8.392, 5.322], [9.922, 3.722, 14.318], [6.567, 8.914, 18.602], [-0.176, 5.611, 17.006], [10.349, 5.377, 12.253], [6.318, 6.711, 5.143], [4.721, 3.648, 10.081], [1.421, 1.264, 5.397], [6.676, 0.93, 9.877], [6.534, 1.057, 5.822], [5.37, 5.598, 5.835], [4.142, 0.352, 10.277], [4.312, 4.987, 9.344], [9.73, 6.722, 11.435], [0.084, 2.915, 11.906], [9.181, 1.003, 5.464], [1.27, 0.757, 8.694], [9.254, 1.078, 10.398], [5.989, 2.19, 12.971], [0.269, 9.429, 5.598], [5.67, 9.144, 5.63], [8.623, 7.259, 12.492], [3.357, 7.336, 9.172], [2.613, 5.385, 7.438], [8.107, 3.736, 12.402], [7.86, 4.992, 8.0], [8.038, 2.604, 7.18], [6.466, 3.688, 12.474], [3.978, 0.631, 5.598], [2.709, 4.539, 6.054], [9.181, 6.14, 10.006], [3.508, 7.334, 10.831], [3.137, 3.019, 6.351], [5.168, 0.045, 7.896], [8.206, 8.943, 8.222], [1.16, 9.888, 9.54], [0.126, 0.5, 5.981], [1.202, 4.577, 5.462], [2.591, 0.856, 7.767], [6.096, 3.882, 10.904], [9.595, 8.329, 7.644], [6.825, 8.054, 5.905], [5.035, 7.401, 11.29], [2.78, 1.459, 6.266], [4.911, 2.511, 8.936], [8.992, 4.563, 5.66], [9.621, 3.967, 12.789], [10.44, 6.802, 5.67], [3.647, 3.155, 11.217], [10.389, 5.257, 6.142], [1.248, 9.219, 11.033], [3.793, 6.082, 8.279], [0.272, 7.893, 11.106], [9.445, 3.586, 9.666], [7.923, 0.196, 10.539], [3.939, 5.173, 5.166], [8.042, 10.459, 7.657], [7.034, 8.044, 7.534], [0.086, 0.824, 7.593], [4.993, 6.322, 7.236], [9.786, 8.22, 6.028], [7.77, 4.099, 6.65], [8.081, 9.166, 9.842], [9.235, 4.966, 8.869], [5.17, 0.93, 9.228], [6.305, 4.276, 5.992], [5.329, 0.082, 6.272], [10.186, 2.376, 10.395], [7.97, 1.132, 6.545], [10.423, 5.112, 7.777], [2.729, 6.068, 11.465], [1.017, 1.947, 15.838], [1.385, 2.802, 18.889], [5.323, 6.826, 23.548], [5.036, 9.89, 13.244], [9.27, 3.163, 19.974], [2.688, 1.747, 13.711], [8.417, 8.944, 16.789], [9.601, 4.09, 16.992], [8.085, 1.574, 21.785], [1.365, 8.571, 23.174], [3.952, -0.178, 22.074], [6.851, 3.915, 17.989], [9.199, 3.324, 22.074], [4.692, 9.003, 14.959], [5.364, 5.069, 21.592], [9.41, 1.301, 17.651], [0.463, 8.606, 14.918], [7.389, 2.189, 15.728], [7.765, 6.82, 23.6], [2.513, -0.178, 23.598], [2.836, 5.072, 21.786], [2.736, 4.436, 14.362], [0.072, 6.824, 23.546], [3.596, 3.474, 20.003], [5.323, 3.322, 23.549], [0.115, 8.57, 21.589], [2.513, 3.322, 23.602], [1.365, 5.072, 23.174], [7.764, -0.179, 23.598], [6.617, 8.571, 23.175], [1.175, 6.03, 16.269], [1.366, 1.57, 23.174], [3.589, 8.715, 17.648], [0.114, 5.072, 21.588], [3.919, 10.254, 19.854], [2.325, 8.72, 19.322], [4.08, 1.487, 17.771], [2.836, 1.573, 21.785], [8.087, 8.571, 21.785], [8.085, 5.073, 21.784], [2.751, 2.77, 15.337], [9.177, -0.115, 19.889], [-0.042, 5.616, 18.638], [7.867, 6.332, 19.17], [7.764, 3.323, 23.601], [5.363, 1.564, 21.592], [8.523, 4.536, 18.804], [0.113, 1.563, 21.59], [1.943, 8.016, 16.14], [1.483, 0.225, 19.494], [6.616, 1.57, 23.176], [7.338, 7.348, 17.575], [9.504, 2.331, 15.804], [-0.069, 1.501, 19.439], [3.011, 1.699, 19.44], [4.996, 10.077, 18.12], [3.95, 3.323, 22.078], [8.149, 10.297, 18.241], [2.513, 6.821, 23.599], [5.364, 8.57, 21.591], [5.576, -0.102, 16.108], [9.202, -0.177, 22.073], [6.616, 5.072, 23.176], [2.836, 8.572, 21.784], [0.073, 3.324, 23.544], [3.951, 6.824, 22.075], [5.323, -0.177, 23.547], [0.072, -0.178, 23.546], [1.057, 8.369, 17.895], [5.983, 2.458, 17.104], [2.807, 6.862, 19.856], [9.202, 6.822, 22.072], [9.312, 0.701, 14.596], [8.944, 7.925, 14.816], [7.628, 10.342, 12.07], [6.003, 6.8, 16.312], [7.107, 0.545, 14.175], [4.142, 1.092, 12.222], [0.993, 0.155, 14.232], [6.952, 8.691, 14.291], [6.585, 1.004, 18.398], [6.688, 8.331, 12.136], [0.926, 10.319, 12.141], [2.738, 8.679, 11.329], [2.152, 4.316, 12.286], [3.605, 7.275, 15.08], [5.929, 4.868, 13.412], [1.797, 4.947, 19.794], [2.838, 9.754, 15.232], [4.776, 5.433, 15.088], [4.553, 3.429, 16.039], [9.012, 6.464, 16.475]]}, "notes_on_the_results": {"known_limit": "Where our DFT code holds a lanthanide's 4f shell in the core, it uses pslibrary's PAW files with an added f projector. That projector was set by agreement with VASP, so a repeat in VASP isn't wholly independent. "}, "run_times": ["melt and quench of 2 cells with the learned potential PET-MAD, 64 runs (164 atoms): 2,912 to 4,964 s each on 4 vCPUs (AMD EPYC, Intel Xeon).", "r²SCAN relaxation in our DFT code, 128 runs (164 atoms): 131 to 1,145 s each on 16 vCPUs (AMD EPYC, Intel Xeon).", "HSE06 single point in our DFT code, 4 runs (164 atoms): 548 to 1,209 s each on 16 vCPUs (AMD EPYC, Intel Xeon)."]}